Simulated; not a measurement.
{"formula": "Sr2Au4GaSi3", "space_group": "P-4m2", "property": "relaxed structure and formation energy", "method": {"name": "r²SCAN", "program": "our DFT code", "known_error": "On alloys and other crystals with few anions or none in our tests, it missed measured formation enthalpies by 0.05 eV per atom and volumes by 1.5% on average. Its competing phases and elements may have used any of our builds. Put on one zero, their energies agreed within 0.13 meV per atom in nine of ten, but about one magnetic run in fifty ended in another state."}, "notes": ["A learned potential took the relaxation's first steps, and DFT finished it. No distortion of lower symmetry was looked for, except any that an order of spins or orbitals brings, so the crystal may be unstable against one.", "The values with spin–orbit coupling rest on a further run, with no atom moved. All the others leave it out. In our tests on six compounds, our DFT code and VASP differed by 0.01 eV per atom on average in the coupling's effect on the formation energy.", "The hull is built from a list of measured and predicted phases of these elements, in the same method. Most of those were relaxed by a learned potential and then loosely by DFT, which in a few left the potential's cell as it was.", "In our tests the cohesive energies of 22 transition metals missed by 0.4 eV per atom on average, and a compound carries its elements' errors in proportion.", "The states at the Fermi level are averaged over about 0.1 eV.", "A label such as Au1 counts that element's sites, in the structure's order.", "The formation energy is relative to fcc Sr (ferromagnetic in r²SCAN, unlike the real metal; the moments lower that metal by about 8 meV per Sr atom), fcc Au, α-Ga and diamond Si.", "Our list of phases has no other structure of this formula, so none was compared."], "values": {"formation_energy_eV_per_atom": -0.544, "energy_above_hull_meV_per_atom": 13, "cohesive_energy_eV_per_atom": 3.96, "band_gap_eV": 0.0, "states_at_fermi_level_per_eV_per_atom": 0.37, "unenhanced_sommerfeld_coefficient_mJ_per_K2_per_mol_of_atoms": 0.88, "density_g_per_cm3": 9.18, "volume_Å3_per_atom": 20.21, "magnetic_order": "none", "formation_energy_with_spin_orbit_eV_per_atom": -0.571, "band_gap_with_spin_orbit_eV": 0.0, "states_at_fermi_level_with_spin_orbit_per_eV_per_atom": 0.36, "dimensions_of_bonding": 3, "is_polar": false, "nearest_neighbours_Å": {"Au–Si": 2.49, "Au–Ga": 2.6, "Sr–Si": 3.35}, "neighbours": {"Sr": "6 Si (4 at 3.35 and 2 at 3.43 Å), 8 Au (4 at 3.36 and 4 at 3.39 Å) and 2 Ga at 3.43 Å [1 more Si at 3.93 Å]", "Au1 and Au2": "4 Si at 2.58 Å, 4 Au at 3.11 Å and 4 Sr at 3.39 Å", "Au3": "3 Si (1 at 2.49 and 2 at 2.60 Å), 2 Ga at 2.60 Å and 4 Sr at 3.36 Å", "Ga": "4 Au at 2.60 Å, 4 Si at 3.11 Å and 4 Sr at 3.43 Å", "Si1": "4 Au at 2.60 Å, 4 Ga at 3.11 Å and 4 Sr at 3.43 Å [distorted cuboctahedron]", "Si2": "5 Au (1 at 2.49 and 4 at 2.58 Å) and 4 Sr at 3.35 Å [1 more Sr at 3.93 Å]"}, "lowest_mixture_of_other_formulas": [{"formula": "SrAu3Si", "space_group": "P4/nmm", "share_of_atoms": 0.45, "formation_energy_eV_per_atom": -0.606, "structure_is_by_analogy": true}, {"formula": "SrAu2Ga2", "space_group": "P4/nmm", "share_of_atoms": 0.25, "formation_energy_eV_per_atom": -0.64, "structure_is_from": "the Materials Project"}, {"formula": "Sr2AuSi3", "space_group": "Fmmm", "share_of_atoms": 0.18, "formation_energy_eV_per_atom": -0.692, "structure_is_from": "OQMD"}, {"formula": "Si", "share_of_atoms": 0.12}], "energy_above_that_mixture_meV_per_atom": 13}, "structure": {"cell": {"a": 4.402, "c": 10.432}, "sites": [["Sr", "2g", 0, 0.5, 0.2477], ["Au", "1a", 0, 0, 0], ["Au", "1b", 0.5, 0.5, 0], ["Au", "2g", 0, 0.5, 0.6322], ["Ga", "1c", 0.5, 0.5, 0.5], ["Si", "1d", 0, 0, 0.5], ["Si", "2g", 0, 0.5, 0.8707]], "relaxed_in": "r²SCAN", "before_relaxation": {"source": "a calculated one from the Alexandria database", "space_group": "P-4m2", "cell": {"a": 4.451, "c": 10.506}, "sites": [["Sr", "2g", 0, 0.5, 0.2472], ["Au", "1a", 0, 0, 0], ["Au", "1b", 0.5, 0.5, 0], ["Au", "2g", 0, 0.5, 0.6344], ["Ga", "1c", 0.5, 0.5, 0.5], ["Si", "1d", 0, 0, 0.5], ["Si", "2g", 0, 0.5, 0.8717]]}}, "notes_on_the_results": {"notes": ["No lower state came from starting with parallel spins."]}, "run_times": {"relaxation_and_ground_state": ["The learned potential PET-MAD, first guess at the structure, which DFT may not use (10 atoms): 9 s on 4 vCPUs (AMD EPYC).", "Our DFT code, r²SCAN single point, 5 runs (10 atoms): from 13 s (192 k-points, light settings) to 25 s (432 k-points) on 4 vCPUs (AMD EPYC), summing to 95 s.", "Our DFT code, r²SCAN relaxation, 2 runs (10 atoms, 4 steps): 12 s (196 k-points) and 14 s (432 k-points) on 16 vCPUs (AMD EPYC).", "Our DFT code, r²SCAN single point with band energies (10 atoms, 256 k-points, bands at 115 k-points): 15 s on 16 vCPUs (AMD EPYC).", "Our DFT code, r²SCAN single point with density of states (10 atoms, 147 k-points, 1,176-point k-mesh for the density of states): 13 s on 16 vCPUs (AMD EPYC).", "Our DFT code, r²SCAN+SOC single point with density of states (10 atoms, 147 k-points, 1,176-point k-mesh for the density of states): 39 s on 16 vCPUs (AMD EPYC).", "Together these used 32 vCPU-minutes."]}}